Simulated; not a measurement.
{"title": "Solution and diffusion of F in amorphous Ti₃₅Al₁₅N₅₀", "host": "amorphous Ti₃₅Al₁₅N₅₀", "guest": "F", "method": "Plane-wave PAW DFT in VASP 6.6.1, as means over periodic cells of 100 to 120 atoms that learned potentials quenched. The learned potential PET-MAD-S 1.6 mapped the guest's sites and hops. r²SCAN chose among them, and relaxed the lowest site and the highest saddle. PBEsol and RPBE are single points on those structures, scaled to their own volumes of the host, and may themselves prefer others. The searches, relaxations and vibrations used 400 eV, the k-point (¼, ¼, ¼), Gaussian smearing of 0.15 eV and, for most elements, cheaper PAW files. The final single points used 500 eV, a shifted 2×2×2 mesh and smearing of 0.1 eV, extrapolated to none, with the files N_GW_new, F_GW_new, Al, Ti_sv. Atoms were moved without spin. r²SCAN's final run was repeated from starting moments for the glass alone, and for another structure if that or a rough test of its own gained over 0.01 eV. The lower counts, and the other methods have no spin. r²SCAN favours moments, so a few μB in a cell needn't mean that the real glass is magnetic. The potential's own forces on the glass alone were subtracted from it, and we added weak springs against the glass's rearrangements, which it puts too low. Sites and tops were ranked by DFT's single points, less the potential's estimate of their further relaxation, and it also chose the steps of DFT's relaxations. The highest saddle was converged on DFT's forces, has a negative curvature along its mode, and was relaxed to both sides. The energies of the other sites and tops are r²SCAN's single points at structures that the potential relaxed, and so are too high, and can lie over the converged saddle. The chain's neighbours and jumps are all the potential's, and its sample of places is spread evenly over the potential's ranking.", "lab_check": "This sort of case hasn't been checked against measurements. For H in metallic glasses, the same calculation mostly gave barriers that were too high, by 30 to 80%, and too low a D.", "known_errors": "Six cells with H, O or F were repeated in r²SCAN in four ways: on a 3×3×3 mesh, at 600 eV with more exact PAW files, relaxed on the final settings, and in a second program (our DFT code). The activation energy of diffusion moved by at most 0.08 eV or 6%, and the solution energy by at most 0.03 eV or 14% for H, and 0.11 eV or 3% for O and F. The search can err by more. A harder map, from another seed, changed neither energy in three cells with H. In six with O or F it left the solution energy alone, and changed the activation energy by −7 to +3%, or once by −13% through a fall of the glass's own. In three with Cl it moved the solution energy by −0.9 to +0.2 eV (up to 70%), and the activation energy by −8 to +39%. Relaxing four more sites in DFT gave a lower total energy in 2 of 12 cells with O or F, by 8 and 24% of the activation energy, perhaps through falls of the glass's own. No other guest had these tests. They came before a further search, with the guest in each host atom's place, which a cell names if it had it. Between the cells of one glass, the activation energy of diffusion has a standard deviation of about 15%. The solution energy's is 0.06 eV for H in alloys and 0.2 eV in nitrides and carbides (of a typical 0.4 eV), 0.2 to 0.3 eV for N, O and F (about 10%), 0.3 to 0.4 eV for B, C and Cl (35 to 50%), and 0.2, 0.45 and 0.7 eV for He, S and Ar (about 20%). Br's is 0.7 eV, as large as its typical value. A smaller difference between two hosts may be chance.", "the_host": {"cells": "3 periodic cells with no surface, chosen from four or five for a low energy and no strong Bragg peak, though so small a cell can be partly ordered or demixed. Learned potentials quenched them from the melt (NEP89, under 1 GPa, at about 400 K/ps; PET-MAD-S 1.6 at about 200 K/ps), with springs to keep hot anions from pairing. The learned PET-MAD-S 1.6 annealed each briefly and kept whichever of 430 or more local disturbances, swaps of unlike atoms among them, lowered it, and r²SCAN relaxed it to about zero stress, in our DFT code, which also gave its density and modulus. Such a glass can still settle further, and a deposited film can be more porous, less pure or crystalline.", "atoms_in_a_cell": {"Al": 18, "N": 60, "Ti": 42}, "density_g_cm3": 4.16, "rough_bulk_modulus_GPa": 170}, "definitions": "The guest is one added, neutral atom in a cell of fixed size. No atom is taken out, so a slow reaction with the film could end lower. Its solution energy is that of the lowest site found, over the glass and one atom's share of F₂ gas, in the same method. The activation energy of permeation is that of the highest saddle on the lowest chain of hops found that repeats without end, in whichever direction is easiest, from the same zero, and can be negative. That of diffusion is the difference of the two. Both are for a dilute guest that has found the lowest site, with no pores, surfaces or other guests, and none of the three includes vibrations. A chain restores the glass once in each period, so any easier way that leaves it changed, as by trading places with its atoms, is missed. Sites at which the potential shows that the glass has had a fall of its own aren't used. Where DFT still finds that the glass's moves at the site or the saddle lower it without the guest, that energy counts from the lower glass. The guest's own damage can hide such a fall, and none is taken out of the total energies of the chain and the other places. Vibrations are the guest's own, harmonic, with the host held, and at the saddle the two highest count. All three can be real there, since the unstable mode also moves the host. A zero-point term is to be added to its energy. D can be off by several orders of magnitude, and by most when cold. It's the chain's mean squared jump times the quantum harmonic rate from the lowest site over the highest saddle, with no tunnelling, no other sites filled and no other saddles. Its mean over the cells is geometric. A partial volume comes from the rise in pressure and the host's rough bulk modulus, and so does the estimated change at a relaxed volume, which isn't included in any value. Neighbours are at most 15% farther than the nearest atom, or 28% once each distance is divided by the sum of the two covalent radii. atoms_near gives the x, y and z from the guest, in Å, of the atoms within 3.4 Å. Charges are Bader's.", "means_over_the_cells": {"solution_energy_eV": {"r²SCAN": -5.27, "PBEsol": -4.83, "RPBE": -4.48}, "activation_energy_of_permeation_eV": {"r²SCAN": -2.32, "PBEsol": -2.07, "RPBE": -1.7}, "activation_energy_of_diffusion_eV": {"r²SCAN": 2.95, "PBEsol": 2.76, "RPBE": 2.78}, "zero-point_terms_eV": {"r²SCAN": {"solution_energy": 0.03, "activation_energy_of_permeation": 0.02, "activation_energy_of_diffusion": -0.01}}, "log10_of_D_in_m²_per_s": {"25 °C": {"r²SCAN": -56.4, "PBEsol": -53.4, "RPBE": -53.6, "spread": 3.1}, "100 °C": {"r²SCAN": -46.4, "PBEsol": -44.0, "RPBE": -44.1, "spread": 2.4}, "400 °C": {"r²SCAN": -28.7, "PBEsol": -27.4, "RPBE": -27.4, "spread": 1.4}}, "log10_of_the_ideal_gas's_pressure_in_bar_that_half_fills_the_lowest_site": {"25 °C": {"r²SCAN": -168.5, "PBEsol": -153.8, "RPBE": -141.8, "spread": 26.7}, "100 °C": {"r²SCAN": -132.9, "PBEsol": -121.1, "RPBE": -111.6, "spread": 21.3}, "400 °C": {"r²SCAN": -69.8, "PBEsol": -63.3, "RPBE": -58.0, "spread": 11.8}}}, "methods_agree_on_the_sign_of": {"solution_energy": true, "activation_energy_of_permeation": true}, "methods'_spread_as_a_%_of_the_activation_energy_of_diffusion": 6, "by_cell": {"cell 1": {"search": "On the potential, 220 starts, 100 shakes of the lower sites and 256 rough paths gave sites at 56 places over 1 Å apart, and 36 saddles. No saddles were found to join 7 of the paths that were refined, which count by their highest points. In its further search for the lowest site, 1590 starts had the guest in a host atom's place, and that atom in a hole beside it.", "solution_energy_eV": {"r²SCAN": -5.35, "PBEsol": -4.84, "RPBE": -4.37}, "activation_energy_of_permeation_eV": {"r²SCAN": -2.64, "PBEsol": -2.24, "RPBE": -2.02}, "activation_energy_of_diffusion_eV": {"r²SCAN": 2.71, "PBEsol": 2.6, "RPBE": 2.35}, "r²SCAN": {"lowest_site": {"neighbours_Å": "Al 1.82, Al 1.97, Ti 2.27", "charge_e": -0.94, "cell's_moment_μB": {"with_the_guest": 0.0, "glass_alone": 0.0}, "wavenumbers_per_cm": "277, 356, 486", "partial_volume_Å³": -0.5, "estimated_change_at_a_relaxed_volume_eV": 0.0, "host's_largest_move_Å": "N 0.20", "without_the_guest": "the glass relaxes back", "atoms_near": "Al -1.42 -0.36 -1.08; Al -0.69 1.83 0.28; Ti 2.22 -0.47 0.06; Al -0.60 -0.72 2.23; N 1.27 -1.28 1.68; N -1.35 0.96 1.94; N -0.35 -0.42 -2.54; N -2.11 1.35 -0.83; N 0.44 2.36 -1.25; N 2.25 0.48 -1.82; N -2.33 -1.76 -0.38; N 2.42 1.42 0.98; Al 0.70 1.20 -2.65; N 1.80 -2.35 -0.85; Ti 1.82 0.49 2.65; Ti 1.65 -1.40 -2.54"}, "highest_saddle": {"neighbours_Å": "Ti 1.91, Al 1.93, Ti 2.41", "charge_e": -0.87, "cell's_moment_μB": {"with_the_guest": 0.0, "glass_alone": 0.0}, "wavenumbers_per_cm": "33, 379, 550", "partial_volume_Å³": 8.0, "estimated_change_at_a_relaxed_volume_eV": -0.02, "host's_largest_move_Å": "N 0.89", "without_the_guest": "the glass relaxes to another state, at -0.13 eV on the searches' settings", "atoms_near": "Ti -0.99 -0.10 1.63; Al -1.35 -0.45 -1.30; N -0.40 1.01 -1.96; N 2.18 -0.78 -0.58; Ti 2.07 1.03 0.65; N 1.22 -0.10 2.10; N -2.08 -1.23 0.38; Ti 1.88 -1.83 1.28; Ti 1.59 0.53 -2.45; Ti 1.20 -2.18 -1.64; Ti -0.06 2.82 -0.99; N -0.87 -2.07 -2.04; N -1.25 1.71 2.45; N 2.23 2.16 -1.22"}, "total_energies_over_the_lowest_site's_on_the_searches'_settings_eV": {"an_even_sample_of_the_places": [["1 Al, 2 Ti", 0.74], ["3 Ti", 1.33], ["1 Al, 1 Ti", 1.67], ["3 Ti", 1.78], ["2 Ti", 2.01], ["1 Al, 3 Ti", 1.71], ["1 Al, 4 Ti", 2.4], ["1 Al, 4 Ti", 2.98], ["5 Ti", 4.09], ["4 Ti", 4.43]], "one_period_of_the_chain": [{"from": "1 N, 4 Ti", "site_eV": 1.78, "jump_Å": 3.1, "through": "1 Al, 1 Ti", "converged_saddle_eV": 2.61}, {"from": "3 Ti", "site_eV": 1.33, "jump_Å": 3.5, "through": "1 N, 2 Ti", "converged_saddle_eV": 2.57}, {"from": "2 Ti", "site_eV": 1.8, "jump_Å": 2.6, "through": "1 Al, 1 N, 2 Ti", "converged_saddle_eV": 2.59}, {"from": "1 Al, 1 Ti", "site_eV": 1.89, "jump_Å": 0.5, "through": "1 Al, 1 Ti", "top_eV": 2.4}, {"from": "1 Al, 1 Ti", "site_eV": 1.61, "jump_Å": 1.3, "through": "1 Al, 2 Ti", "top_eV": 2.15}, {"from": "2 Ti", "site_eV": 2.01, "jump_Å": 1.5, "saddle": "none on the potential"}, {"from": "4 Ti", "site_eV": 0.96, "jump_Å": 0.4, "saddle": "none on the potential"}, {"from": "4 Ti", "site_eV": 1.58, "jump_Å": 1.2, "through": "1 Al, 3 Ti", "top_eV": 2.5}, {"from": "1 Al, 4 Ti", "site_eV": 2.43, "jump_Å": 1.5, "through": "1 Al, 4 Ti", "rough_path's_top_eV": 2.47}, {"from": "1 Al, 2 Ti", "site_eV": 1.84, "jump_Å": 2.7, "through": "1 Al, 3 Ti", "top_eV": 2.62}, {"from": "1 Al, 3 Ti", "site_eV": 2.03, "jump_Å": 0.0, "through": "1 Al, 3 Ti", "top_eV": 2.16}, {"from": "1 Al, 3 Ti", "site_eV": 2.13, "jump_Å": 2.3, "through": "1 Al, 3 Ti", "top_eV": 2.5}, {"from": "3 Ti", "site_eV": 1.05, "jump_Å": 1.9, "through": "4 Ti", "top_eV": 2.12}]}}}, "cell 2": {"search": "On the potential, 220 starts, 100 shakes of the lower sites and 231 rough paths gave sites at 66 places over 1 Å apart, and 36 saddles. No saddles were found to join 6 of the paths that were refined, which count by their highest points. Of its 102 minima, 1 wasn't used, as the glass there had made a move that, on the potential, also lowers it without the guest. In its further search for the lowest site, 1648 starts had the guest in a host atom's place, and that atom in a hole beside it.", "solution_energy_eV": {"r²SCAN": -4.79, "PBEsol": -4.48, "RPBE": -4.08}, "activation_energy_of_permeation_eV": {"r²SCAN": -2.32, "PBEsol": -2.16, "RPBE": -1.74}, "activation_energy_of_diffusion_eV": {"r²SCAN": 2.46, "PBEsol": 2.32, "RPBE": 2.35}, "r²SCAN": {"lowest_site": {"neighbours_Å": "Al 1.81, Ti 2.05", "charge_e": -0.9, "cell's_moment_μB": {"with_the_guest": 2.11, "glass_alone": 2.05}, "wavenumbers_per_cm": "231, 390, 425", "partial_volume_Å³": 9.6, "estimated_change_at_a_relaxed_volume_eV": -0.04, "host's_largest_move_Å": "N 2.30", "without_the_guest": "the glass relaxes to another state, at -0.02 eV on the searches' settings", "atoms_near": "Al -1.66 0.02 0.72; Ti -0.63 0.40 -1.91; N 0.67 0.29 2.41; N 1.02 -2.38 0.25; N -2.42 0.49 -0.93; Ti 2.04 -1.18 -1.19; N 0.27 -1.32 -2.32; N -1.55 1.94 1.16; Ti -0.54 -2.55 -0.88; Ti 1.19 -1.63 2.06; N 0.59 1.97 -2.04; N -2.19 -2.03 0.21; Ti -0.06 2.10 2.27; Ti 2.81 1.21 1.05; N 1.52 2.76 1.11; Al 0.96 3.17 -0.67; N 3.20 0.53 -0.96"}, "highest_saddle": {"neighbours_Å": "Ti 2.00, Al 2.27, N 2.28", "charge_e": -0.84, "cell's_moment_μB": {"with_the_guest": 1.75, "glass_alone": 2.05}, "wavenumbers_per_cm": "82i, 303, 427", "partial_volume_Å³": 1.5, "estimated_change_at_a_relaxed_volume_eV": 0.0, "host's_largest_move_Å": "N 0.80", "without_the_guest": "the glass relaxes back", "atoms_near": "Ti -1.09 1.27 -1.10; Al -0.79 -1.69 1.30; N 0.15 -0.23 -2.26; N -0.74 -0.08 2.26; Al 0.77 1.03 2.24; N 0.86 -2.35 0.66; N 0.39 2.53 0.84; Al 2.30 -1.21 0.80; N -2.69 0.54 0.27; N 2.37 0.62 1.31; Ti -1.62 1.83 1.40; Al 2.03 2.01 -0.07; Ti -2.66 -0.94 -1.12; Ti 0.79 -2.14 -2.18; N -2.26 -2.36 0.22"}, "total_energies_over_the_lowest_site's_on_the_searches'_settings_eV": {"an_even_sample_of_the_places": [["1 Al, 1 Ti", 0.8], ["1 Al, 2 Ti", 0.73], ["2 Al, 1 Ti", 1.72], ["3 Al, 1 Ti", 2.14], ["3 Al", 1.94], ["1 Al, 3 Ti", 2.6], ["1 N, 3 Ti", 2.52], ["2 N, 3 Ti", 2.91], ["2 Al, 3 Ti", 3.76], ["4 Ti", 3.53]], "one_period_of_the_chain": [{"from": "1 Al, 2 Ti", "site_eV": 0.96, "jump_Å": 2.2, "through": "1 Ti", "converged_saddle_eV": 2.42}, {"from": "1 Al, 2 Ti", "site_eV": 1.99, "jump_Å": 0.0, "saddle": "none on the potential"}, {"from": "1 Al, 2 Ti", "site_eV": 1.9, "jump_Å": 0.4, "through": "1 Al, 2 Ti", "top_eV": 1.97}, {"from": "1 Al, 2 Ti", "site_eV": 1.94, "jump_Å": 1.9, "through": "1 Al, 1 Ti", "top_eV": 2.22}, {"from": "1 Al, 2 Ti", "site_eV": 1.95, "jump_Å": 2.1, "through": "1 Al, 2 Ti", "top_eV": 1.93}, {"from": "2 Al, 1 Ti", "site_eV": 1.01, "jump_Å": 2.6, "through": "1 Al", "top_eV": 2.12}, {"from": "3 Al", "site_eV": 1.94, "jump_Å": 0.3, "through": "3 Al, 1 Ti", "top_eV": 2.07}, {"from": "4 Al, 1 Ti", "site_eV": 2.23, "jump_Å": 0.5, "through": "4 Al, 1 Ti", "top_eV": 2.26}, {"from": "2 Al, 1 Ti", "site_eV": 2.24, "jump_Å": 0.5, "through": "2 Al, 1 Ti", "top_eV": 2.32}, {"from": "3 Al, 1 Ti", "site_eV": 2.14, "jump_Å": 1.7, "through": "2 Al, 1 Ti", "top_eV": 2.13}, {"from": "1 Al, 1 Ti", "site_eV": 0.8, "jump_Å": 0.1, "through": "1 Al, 1 Ti", "top_eV": 1.05}, {"from": "1 Al, 1 Ti", "site_eV": 1.12, "jump_Å": 1.9, "through": "1 Al, 2 Ti", "top_eV": 1.98}, {"from": "1 Al, 2 Ti", "site_eV": 1.86, "jump_Å": 1.0, "through": "1 Al, 3 Ti", "top_eV": 1.89}, {"from": "1 Al, 3 Ti", "site_eV": 1.81, "jump_Å": 2.4, "through": "1 Al, 1 N, 3 Ti", "top_eV": 1.92}, {"from": "2 Ti", "site_eV": 0.97, "jump_Å": 0.0, "through": "2 Ti", "top_eV": 0.8}, {"from": "2 Ti", "site_eV": 0.56, "jump_Å": 2.9, "through": "1 Al, 2 N, 4 Ti", "rough_path's_top_eV": 1.37}, {"from": "1 Al, 2 Ti", "site_eV": 1.21, "jump_Å": 0.1, "through": "1 Al, 2 Ti", "top_eV": 1.05}]}}}, "cell 3": {"search": "On the potential, 220 starts, 100 shakes of the lower sites and 361 rough paths gave sites at 65 places over 1 Å apart, and 46 saddles. No saddles were found to join 15 of the paths that were refined, which count by their highest points. In its further search for the lowest site, 1585 starts had the guest in a host atom's place, and that atom in a hole beside it.", "solution_energy_eV": {"r²SCAN": -5.66, "PBEsol": -5.17, "RPBE": -4.98}, "activation_energy_of_permeation_eV": {"r²SCAN": -1.99, "PBEsol": -1.79, "RPBE": -1.35}, "activation_energy_of_diffusion_eV": {"r²SCAN": 3.67, "PBEsol": 3.38, "RPBE": 3.63}, "r²SCAN": {"lowest_site": {"neighbours_Å": "Al 1.77, Ti 2.05", "charge_e": -0.89, "cell's_moment_μB": {"with_the_guest": 1.78, "glass_alone": 1.63}, "wavenumbers_per_cm": "202, 286, 500", "partial_volume_Å³": 10.0, "estimated_change_at_a_relaxed_volume_eV": -0.04, "host's_largest_move_Å": "N 3.03", "without_the_guest": "the glass relaxes to another state, at +0.18 eV on the searches' settings", "atoms_near": "Al 0.96 1.17 0.92; Ti -1.95 -0.64 0.14; Al 0.35 -1.41 2.17; N 0.97 0.26 2.56; N 2.24 1.62 -0.33; N -2.31 0.17 -1.71; N -1.48 -1.64 1.87; N -0.24 2.47 1.52; N -0.06 0.91 -2.81; N 1.39 -2.44 1.01; N -0.03 -2.23 -2.19; Ti 1.41 -2.68 -0.99; Ti -1.01 -0.80 -2.92; Al -1.62 1.89 -2.19; Ti 1.41 2.01 -2.29"}, "highest_saddle": {"neighbours_Å": "Al 1.82, Ti 2.06, Ti 2.26, Ti 2.30, Ti 2.49, Ti 2.60", "charge_e": -0.92, "cell's_moment_μB": {"with_the_guest": 1.6, "glass_alone": 1.63}, "wavenumbers_per_cm": "122i, 367, 532", "partial_volume_Å³": 7.7, "estimated_change_at_a_relaxed_volume_eV": -0.02, "host's_largest_move_Å": "Ti 0.38", "without_the_guest": "the glass relaxes back", "atoms_near": "Al 1.68 -0.28 0.64; Ti -1.84 -0.38 -0.85; Ti 0.50 1.71 -1.38; Ti -0.56 2.00 0.98; N -1.95 0.17 1.24; N -0.56 0.20 -2.31; N 2.05 0.48 -1.21; N 1.05 0.99 1.99; Ti -0.46 -0.37 2.42; Ti 1.23 -1.10 -2.01; Ti 0.00 -2.79 0.93; N -1.92 -2.47 -0.11"}, "total_energies_over_the_lowest_site's_on_the_searches'_settings_eV": {"an_even_sample_of_the_places": [["1 Al, 2 Ti", 1.06], ["2 Ti", 2.4], ["3 Ti", 2.08], ["1 Al, 2 Ti", 2.09], ["1 Al, 2 Ti", 2.45], ["2 Al, 2 Ti", 2.45], ["5 Ti", 2.84], ["2 N, 5 Ti", 3.13], ["1 Al, 1 Ti", 3.84], ["1 N, 3 Ti", 4.04]], "one_period_of_the_chain": [{"from": "1 Al, 3 Ti", "site_eV": 3.45, "jump_Å": 2.7, "through": "1 Al, 5 Ti", "converged_saddle_eV": 3.59}, {"from": "1 Al, 2 Ti", "site_eV": 2.27, "jump_Å": 1.8, "through": "1 Al, 2 Ti", "rough_path's_top_eV": 2.35}, {"from": "1 Al, 2 Ti", "site_eV": 1.39, "jump_Å": 1.9, "through": "1 Al, 2 Ti", "top_eV": 1.47}, {"from": "1 Al, 2 Ti", "site_eV": 0.66, "jump_Å": 1.4, "through": "1 Al, 1 Ti", "top_eV": 1.02}, {"from": "1 Al, 3 Ti", "site_eV": 0.94, "jump_Å": 2.3, "through": "2 Ti", "top_eV": 2.55}, {"from": "4 Ti", "site_eV": 2.39, "jump_Å": 0.2, "saddle": "none on the potential"}, {"from": "4 Ti", "site_eV": 2.17, "jump_Å": 1.8, "through": "1 N, 4 Ti", "top_eV": 2.95}, {"from": "3 Ti", "site_eV": 2.76, "jump_Å": 0.3, "saddle": "none on the potential"}, {"from": "1 Al, 3 Ti", "site_eV": 3.13, "jump_Å": 2.5, "through": "1 Al, 1 Ti", "top_eV": 3.64}, {"from": "2 Ti", "site_eV": 2.4, "jump_Å": 1.9, "through": "1 Al, 1 Ti", "top_eV": 2.67}, {"from": "2 Al, 1 Ti", "site_eV": 2.48, "jump_Å": 0.3, "through": "2 Al, 1 Ti", "top_eV": 2.72}, {"from": "2 Al, 1 Ti", "site_eV": 2.59, "jump_Å": 2.1, "through": "1 Al, 1 Ti", "top_eV": 2.71}, {"from": "1 Al, 2 Ti", "site_eV": 2.45, "jump_Å": 1.3, "through": "1 Al, 2 Ti", "top_eV": 2.93}, {"from": "2 Ti", "site_eV": 2.23, "jump_Å": 0.1, "through": "2 Ti", "top_eV": 1.94}, {"from": "2 Ti", "site_eV": 1.72, "jump_Å": 2.5, "through": "1 Al, 3 Ti", "top_eV": 2.26}, {"from": "1 Al, 3 Ti", "site_eV": 0.57, "jump_Å": 3.6, "through": "1 N, 3 Ti", "top_eV": 3.54}, {"from": "3 Ti", "site_eV": 2.35, "jump_Å": 2.3, "through": "1 Al, 2 Ti", "converged_saddle_eV": 3.5}]}}}}, "doubts": ["Some of these results are doubtful; see the notes after them."], "notes_on_the_results": {"doubts": ["In cell 1, some or all of the glass's moves at the highest saddle lead, without the guest, to a state 0.14 eV lower in r²SCAN. That energy counts from the lower glass, and the values that rest on it are unsure by as much.", "In cell 1, the guest at another site set off a fall of the glass's own, of 1.97 eV in r²SCAN on the searches' settings, so this cell isn't fully settled. Counted from that lower glass, the site was less deep. That glass's own saddles weren't calculated, so the activation energies are unsure by about as much as the fall.", "In cell 2, at the lowest site one of the host's N atoms has moved 2.3 Å, to another place. The search can miss lower sites of that sort, and the way to this one wasn't calculated.", "In cell 3, at the lowest site one of the host's N atoms has moved 3.0 Å, to another place. The search can miss lower sites of that sort, and the way to this one wasn't calculated."]}, "run_times": ["r²SCAN relaxation of the glass alone, in VASP, 3 runs (120 atoms): 583 to 7,704 s each on 16 vCPUs (AMD EPYC, Intel Xeon).", "a map of the guest's sites and hops on the learned potential PET-MAD-S 1.6, 3 runs (121 atoms): 3,847 to 6,081 s each on 32 vCPUs (AMD EPYC, Intel Xeon).", "r²SCAN single points, relaxations and vibrations at the guest's sites, in VASP, 6 runs (121 atoms): 842 to 3,445 s each on 32 vCPUs (AMD EPYC, Intel Xeon).", "final r²SCAN single point without spin, in VASP, 11 runs (120 to 121 atoms): 825 to 1,154 s each on 32 vCPUs (AMD EPYC, Intel Xeon).", "final r²SCAN single point with spin, in VASP, 8 runs (120 to 121 atoms): 2,137 to 4,519 s each on 32 vCPUs (AMD EPYC, Intel Xeon).", "r²SCAN single points with and without spin, in VASP, 8 runs (120 to 121 atoms): 511 to 1,441 s each on 16 vCPUs (AMD EPYC, Intel Xeon).", "final PBEsol single point without spin, in VASP, 11 runs (120 to 121 atoms): 254 to 450 s each on 32 vCPUs (AMD EPYC, Intel Xeon).", "final RPBE single point without spin, in VASP, 11 runs (120 to 121 atoms): 294 to 805 s each on 32 vCPUs (AMD EPYC, Intel Xeon).", "r²SCAN relaxation of the glass with its guest taken out, in VASP, 21 runs (120 atoms): 608 to 2,157 s each on 16 vCPUs (AMD EPYC, Intel Xeon).", "r²SCAN single points, saddles and vibrations along the guest's chains of hops, in VASP, 3 runs (121 atoms): 8,353 to 15,258 s each on 32 vCPUs (AMD EPYC, Intel Xeon).", "the guest in the host's atoms' places, on the learned potential PET-MAD-S 1.6, 3 runs (121 atoms): 2,926 to 3,206 s each on 32 vCPUs (AMD EPYC, Intel Xeon).", "r²SCAN single points of the guest's gas or crystal, in VASP (2 atoms): 250 s on 16 vCPUs (Intel Xeon).", "PBEsol single points of the guest's gas or crystal, in VASP (2 atoms): 228 s on 16 vCPUs (AMD EPYC).", "RPBE single points of the guest's gas or crystal, in VASP (2 atoms): 241 s on 16 vCPUs (AMD EPYC)."]}